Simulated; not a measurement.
{"step": "Co(cyclo[CCHCHCHCH])* → Co* + cyclo[CCHCHCHCH]*", "covered_by": "Si*, 18 in the cell, or 15.4 a nm²", "face": "CoSi(100)", "about": "Part of a network of reactions for the thermal atomic layer deposition of CoSi on itself. The slab was cut from the crystal at rev-vdW-DF2's lattice (a = 4.419 Å), and is 7.5 Å thick, with its lowest 50% of atoms held and Co and Si outermost. In rev-vdW-DF2 it had the lowest surface energy, by only 1 to 3%, of 29 endings of 6 low-index faces that aren't polar, each in its smallest cell, at chemical potentials midway between those of the film's equilibria with its two neighbouring solids. In rev-vdW-DF2's tests of this slab with Cl, CO and an adatom, a finer k-mesh than the energies' moved an energy of adsorption by up to 0.008 eV (0.5%), a wider cell (where the site was the same) by 0.005 eV (0.3%), and more held layers by 0.01 eV (0.7%), where the percentages are of those energies' mean size. The clean slab has no moment in rev-vdW-DF2, but r²SCAN+rVV10 has a magnetic state that is 20 meV an atom lower, which isn't used.", "method": "Plane-wave PAW DFT in our DFT code. rev-vdW-DF2 made the structures and vibrations, from starts that learned potentials proposed, and r²SCAN+rVV10, optB88-vdW and RPBE are single points on those structures. optB88-vdW is close kin to rev-vdW-DF2, so their agreement shows little. RPBE has no dispersion, so it binds large fragments too weakly, to the slab and to each other. A star marks what is adsorbed. Energies are electronic, with no zero-point energy unless they say so. PET-MAD ran with D3 dispersion. The slab is Co48Si48, with its lowest 48 atoms held, in a cell of 1.17 nm² by 30 Å, with a dipole correction. Its k-mesh is 2×2 shifted for structures and 3×3 for energies, which are extrapolated from a Gaussian smearing of 0.2 eV. Each energy had a search for lower electronic states. rev-vdW-DF2's also tested for a magnet, and the other methods have spin only where it found one. In a bond or a structure the slab's atoms are marked (s) and the layer's (l), and z is from the slab's highest atom under the layer alone. Atoms count as bonded within 1.22 times the sum of their covalent radii plus 0.1 Å, and hollows of different stacking aren't told apart. Wavenumbers are with the slab held still, so by the reduced mass the stretch of a bond to one of its atoms is too low, by up to about half where that atom is much the lighter. The layer is held still too, so the stretch of a heavy atom's bond to one of its light atoms can be several times too low. The layer serves as the surface. Its atoms stay near their places in the lowest arrangement found in which all touch the slab, and none of the slab's moves by over about 1.8 Å. Each energy is taken against that layer alone. Whatever the equation names is added to the whole layer. Whether such a layer would form, or last at a process's temperature, isn't tested here. Each reactant and product is at its lowest found, in a cell of its own with the whole layer.", "the_layer_alone_in_rev-vdW-DF2": {"copies_by_their_bonds": {"Si to 1 Co and 1 Si": 10, "Si to 1 Co and 2 Si": 2, "Si to 2 Co and 2 Si": 2, "Si to 2 Co and 3 Si": 2, "Si to 2 Co and 1 Si": 1, "Si to 1 Co": 1}, "contacts_of_bonding_length_between_copies": {"Si–Si": 27}}, "search": "The learned potential PET-MAD began 32 scans, and refined the lowest. DFT tried 2 of its lowest paths, and a lower one may exist. Moves between sites are taken to be faster than the step.", "known_errors": ["Against 15 barriers of small molecules on Ru, Rh, Ir and NiAl, derived from measurements (three are those of functionals that match molecular beams, one of them RPBE), the mean absolute error was 0.41 eV (46% of the mean size) in rev-vdW-DF2, 0.50 (55%) in r²SCAN+rVV10, 0.35 (39%) in optB88-vdW and 0.16 (18%) in RPBE. On average rev-vdW-DF2 put the 7 from the gas 0.56 eV (77%) too low, the 5 splittings on the surface 0.29 eV (31%) too low and the 3 recombinations 0.28 eV (22%) too high. In rev-vdW-DF2, 29 differences between them of over 0.2 eV (0.87 on average) were 58% off, and 86% had the right sign. So rev-vdW-DF2 missed our pass mark (0.2 eV and 25%, with differences under 50% off and 85% right in sign). RPBE met it. Trends between faces are barely tested. No measured case had a halogen, a precursor or a large ligand, or was on Mo or a silicide.", "In all 26 whole reactions that were checked against tabulated enthalpies (of metal halides, carbonyls and RuO₄), all four methods put the way from the gaseous precursor to the film too far uphill, by a mean 1.6 to 1.9 eV a molecule (47% to 57% of the mean size). Their spread doesn't show this error, and how it's shared among the steps is unknown.", "That check is of clean faces. Among spectators only two values were checked, water's binding among O on Ru and CO's barrier to burning among O on Rh (with 0.44 of a layer, against the measured 0.5), and the mean absolute error was 0.18 eV (20% of the mean size) in rev-vdW-DF2, 0.33 (37%) in r²SCAN+rVV10, 0.18 (21%) in optB88-vdW and 0.27 (30%) in RPBE. These are too few for a pass.", "A lower arrangement may exist. A fragment that is no step's reactant has seldom had such a start.", "Of 161 random states and tops on covered faces, a search twice as long from another seed found one lower by over 0.1 eV for 29 (18%), by 1.12 eV at most, and only a higher one for 25. It found one for 1 of the 2 that had none.", "In 14 random cases with no spin in the narrower cells, VASP's r²SCAN+rVV10 gave the saddles' heights over their two ends within 0.008 eV of this program's on average (1.0% of their mean size), and 0.04 eV at worst."], "outcome": "The top is a saddle that was converged on DFT's forces, with a negative curvature along its mode. DFT relaxations from its two sides gave the structures before and after it. Those could stop at 0.05 eV/Å, so either may be a shelf and no true minimum.", "top_above_the_reactants_eV": {"covered": {"rev-vdW-DF2": 1.84, "r²SCAN+rVV10": 1.96, "optB88-vdW": 1.87, "RPBE": 2.01, "range": "0.17 eV, 9% of their mean size (0.12 eV without RPBE)"}, "clean": {"rev-vdW-DF2": 2.02, "r²SCAN+rVV10": 2.31, "optB88-vdW": 1.92, "RPBE": 1.76}}, "top_above_the_products_eV": {"covered": {"rev-vdW-DF2": 2.34, "r²SCAN+rVV10": 2.48, "optB88-vdW": 2.38, "RPBE": 2.1, "range": "0.38 eV, 16% of their mean size (0.14 eV without RPBE)"}, "clean": {"rev-vdW-DF2": 0.7, "r²SCAN+rVV10": 0.78, "optB88-vdW": 0.63, "RPBE": 0.48}}, "reaction_energy_eV": {"covered": {"rev-vdW-DF2": -0.5, "r²SCAN+rVV10": -0.51, "optB88-vdW": -0.51, "RPBE": -0.09, "range": "0.42 eV, 104% of their mean size (0.01 eV without RPBE)", "signs": "agree"}, "clean": {"rev-vdW-DF2": 1.32, "r²SCAN+rVV10": 1.53, "optB88-vdW": 1.29, "RPBE": 1.28}}, "rise_of_the_top_from_the_clean_face_eV": {"optB88-vdW": -0.75, "RPBE": -0.6, "signs": "agree"}, "rates": {"about": "By transition-state theory, at kT/h over the highest in free energy of the top and the two sides, with no tunnelling, diffusion or count of equivalent paths. Where two fragments meet, a constant is per site, and is to be multiplied by both coverages. The adsorbate's atoms vibrate harmonically on a rigid slab, with imaginary modes and those under 50 cm⁻¹ raised to that, which understates the entropy of what is loosely bound. They leave out the layer's own vibrations and the entropy of its arrangements.", "°C": [200, 300, 400], "forward": {"rev-vdW-DF2_zero_point_change_to_the_top_eV": -0.08, "rev-vdW-DF2_prefactor_over_the_top_at_300_°C_per_s": "2.9e+12", "log10_rate_constant_per_s": {"rev-vdW-DF2": [-6.4, -3.0, -0.7], "r²SCAN+rVV10": [-7.7, -4.1, -1.6], "optB88-vdW": [-6.7, -3.3, -0.9], "RPBE": [-8.1, -4.5, -2.0], "range": [1.7, 1.5, 1.3], "range_without_RPBE": [1.3, 1.1, 0.9]}}, "backward": {"rev-vdW-DF2_zero_point_change_to_the_top_eV": -0.04, "rev-vdW-DF2_prefactor_over_the_top_at_300_°C_per_s": "9.4e+12", "log10_rate_constant_per_s": {"rev-vdW-DF2": [-11.5, -7.2, -4.2], "r²SCAN+rVV10": [-13.0, -8.4, -5.2], "optB88-vdW": [-12.0, -7.6, -4.5], "RPBE": [-9.0, -5.1, -2.4], "range": [4.0, 3.3, 2.8], "range_without_RPBE": [1.5, 1.2, 1.0]}}}, "in_rev-vdW-DF2": {"apart": {"Co(cyclo[CCHCHCHCH])*": "Co to 4 Si; C to 1 Si", "Co*": "Co to 2 Co and 6 Si", "cyclo[CCHCHCHCH]*": "C to 2 Si; C to 1 Si (×2)"}, "along_the_path": {"before": {"eV_against_the_top_on_the_structures_mesh": -0.42, "parting_Co1–C3_Å": 1.96, "bonded": "Co to 4 Si; C to 1 Si (×3)"}, "top": {"eV_against_the_top_on_the_structures_mesh": 0.0, "parting_Co1–C3_Å": 2.22, "bonded": "Co to 5 Si; C to 1 Si (×3)"}, "after": {"eV_against_the_top_on_the_structures_mesh": -0.32, "parting_Co1–C3_Å": 3.2, "bonded": "Co to 7 Si; C to 1 Si (×3)"}}, "at_the_top": {"bonds_to_the_slab_Å": {"Co1–Si(l)": [2.09, 2.21, 2.3, 2.42], "Co1–Si(s)": [2.55], "C2–Si(l)": [1.86], "C7–Si(l)": [2.09], "C9–Si(l)": [1.93]}, "own_bonds_Å": {"Co1–C2": 2.25, "Co1–C3": 2.22, "C2–C3": 1.44, "C3–C5": 1.4, "C5–C7": 1.45, "C2–C9": 1.51, "C7–C9": 1.53}, "bader_charge_e": -2.23, "bader_charges_e": {"Co1": -0.5, "C2": -0.78, "C3": -0.11, "C5": -0.03, "C7": -0.39, "C9": -0.61}, "work_function_eV": {"the_layer_alone": 4.58, "with_it": 4.09}, "wavenumbers_cm-1": "125 145 177 201 254 271 288 329 375 537 616 716 767 796 827 889 921 989 1023 1034 1065 1109 1136 1231 1334 1369 2845 2986 3069 3105", "structure_Å": "Co1 0.00 0.00 2.36; C2 -1.96 -0.32 3.42; C3 -0.87 -0.52 4.34; H4 -0.26 0.27 4.80; C5 -0.79 -1.88 4.67; H6 -0.02 -2.31 5.31; C7 -1.80 -2.65 3.97; H8 -2.22 -3.52 4.51; C9 -2.78 -1.60 3.43; H10 -3.59 -1.43 4.17; Si(s) 0.70 0.61 -0.01; Si(l) -0.28 2.17 2.03; Si(l) 1.92 -1.16 1.89; Si(l) -2.27 0.73 1.92; Si(l) -0.54 -1.57 1.09; Si(l) -1.18 -3.59 2.21; Si(l) -3.67 -1.83 1.74"}}, "notes": ["The clean face's top is no saddle."], "doubts": ["Some of these results are doubtful; see the notes after them."], "notes_on_the_results": {"doubts": ["Co(cyclo[CCHCHCHCH])* moves an atom of the slab or the layer by 0.78 Å, so it doesn't simply lie on the face as that was cut.", "Co* moves distant atoms of the slab or the layer by up to 0.74 Å, so its energy may include a change of the face itself.", "Co* on the clean face has a moment, but r²SCAN+rVV10 would make the whole slab a magnet. So that method ran without spin, and its energy includes rev-vdW-DF2's change with spin, of -0.08 eV.", "cyclo[CCHCHCHCH]* moves an atom of the slab or the layer by 0.97 Å, so it doesn't simply lie on the face as that was cut.", "On a rigid slab the saddle has no imaginary mode, so its lowest one is left out of the rates.", "The clean face's top has a moment, but r²SCAN+rVV10 would make the whole slab a magnet. So that method ran without spin, and its energy includes rev-vdW-DF2's change with spin, of -0.10 eV."]}, "run_times": ["a search for a fragment's layers with the learned potential PET-MAD (120 atoms): 4,148 s on 16 vCPUs (AMD EPYC).", "anneals by molecular dynamics, and relaxations with a learned potential, and not DFT (114 atoms): 152 s on one shared H100.", "relaxations with a learned potential, and not DFT (114 atoms): 2 s on one shared H100.", "rev-vdW-DF2 relaxation of a slab in our DFT code, 5 runs (114 atoms): 94 to 257 s each on 16 vCPUs (AMD EPYC, Intel Xeon).", "rev-vdW-DF2 single point on a slab in our DFT code, with a search for lower electronic states, 4 runs (114 to 124 atoms): 82 to 1,099 s each on 16 vCPUs (AMD EPYC, Intel Xeon).", "a search for a fragment's poses with the learned potential PET-MAD (124 atoms): 1,339 s on 16 vCPUs (AMD EPYC).", "a search for a step's saddles with the learned potential PET-MAD (124 atoms): 3,791 s on 16 vCPUs (AMD EPYC).", "rev-vdW-DF2 search for a saddle and its ends in our DFT code, with the learned potential PET-MAD choosing the steps (124 atoms): 3,312 s on 16 vCPUs (AMD EPYC).", "r²SCAN+rVV10 single point on a slab in our DFT code, with a search for lower electronic states, 2 runs (114 to 124 atoms): 206 to 231 s each on 16 vCPUs (AMD EPYC, Intel Xeon).", "optB88-vdW single point on a slab in our DFT code, with a search for lower electronic states, 2 runs (114 to 124 atoms): 74 to 143 s each on 16 vCPUs (Intel Xeon).", "RPBE single point on a slab in our DFT code, with a search for lower electronic states, 2 runs (114 to 124 atoms): 49 to 129 s each on 16 vCPUs (AMD EPYC, Intel Xeon).", "rev-vdW-DF2 force constants of an adsorbate by finite differences in our DFT code, 2 runs (124 atoms): 800 to 1,441 s each on 16 vCPUs (AMD EPYC, Intel Xeon)."]}